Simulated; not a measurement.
{"film": "amorphous In–Ga–Zn oxide (In:Ga:Zn = 3:1:2)", "defect": "one added H", "method": "Plane-wave PAW DFT in VASP 6.6.1, with the potentials In_d, Ga_d_GW, Zn, O and H, at 450 eV, in a periodic amorphous cell of about 72 metal atoms, made self-consistent at the one k-point (¼, ¼, ¼). Each run begins with a rough one in PBEsol, which in a charged cell gives a BRMIX warning, as it starts from neutral atoms. Every run is a single point at a structure that r²SCAN relaxed in our DFT code, in a cell that a learned potential had quenched. A defect's structure is a minimum from a search about one site. It needn't be the lowest there, nor its charge the stable one. The cell has one defect for about 100 O, and a uniform background cancels any charge. Its O are matched to the perfect film's by the least movement, which also names any vacant site, and a distance from the defect is from the nearest of that site and its H. r²SCAN and LAK are meta-GGAs, and HSE06 is a screened hybrid. A quadrupole coupling, as NMR sees it, is C_Q = eQV_zz/h, where V_zz is the largest principal value in size of the electric field gradient at the nucleus, with the atoms at rest and no spin. η is that tensor's asymmetry, from 0 to 1, and near 1 the sign of C_Q means little. Q is 2.85783 for ²H, −25.58 for ¹⁷O, 772 for ¹¹⁵In, 107 for ⁷¹Ga and 122 for ⁶⁷Zn, in mb (Pyykkö, Mol. Phys. 116, 1328, 2018), the last good to 8%. The cores are frozen, so their polarisation is left out. The atoms described are any H, any hydroxyl's O, the nearest metal to any H on metal and, where electrons are trapped, the nearby metal or pair of metals whose spheres gain most s electrons in r²SCAN. Beside an H, those must also match the metals that hold the electrons in our DFT code. If that leaves no O or no metal, the most changed one is added, which is that within 4 Å whose 1s level the defect moves most, up or down. In, Ga and Zn count as bonded to O within 2.65, 2.35 and 2.5 Å, and to H within 2.45, 2.2 and 2.25, and H to O within 1.3.", "film's_making": "The film is modelled by 7 cubic, periodic and stoichiometric cells of 168 atoms, with no surface and no hydrogen of their own. A learned potential cooled each from a melt, at 10 K/ps from 1,900 to 700 K, at no pressure. 1 more of this film's cells was dropped for beginning to crystallise. r²SCAN relaxed the cells to zero pressure, though a cube keeps a shear stress of about 1 GPa, and aged them: it put a vacancy (neutral, and +2) or a proton at each O, or a hydride beside each metal atom, relaxed, undid that and relaxed again, and kept any form that was over 0.04 eV lower with no O–O or metal–metal bond. A wider search can still find lower ones. A sputtered or ALD film isn't made so, and its structure may differ.", "known_errors": "Against PySCF's r²SCAN with all electrons in 11 small molecules, the gradients at In, Ga and Zn were on average 10 to 12% too small with the usual potentials, and 2 to 4% with semicore ones, which free the next s and p shells. With either they were about 4% too small at O, and 3% too large at H. In four cells of amorphous InGaZnO₄, semicore potentials raised In's by 10%, Ga's by 9% and Zn's by 4%. No value here is corrected for that. In five defects' cells with the usual potentials, a cutoff of 600 eV or four k-points moved an element's in r²SCAN by under 1% on average. No larger cell was tried, and no second code has repeated a film.", "lab_check": "Against seven measured couplings of Zn, Ga and O in crystalline oxides and hydroxides, r²SCAN's median miss was 20%, which misses our bar of 15%, LAK's 20% and HSE06's 18%. r²SCAN's were 20 to 26% too small at three Ga, 43% at the one Zn, and up to 17% too large at three O. With semicore potentials, which we tried afterwards, its median miss was 18%. We found none at In or H, or in a film.", "series": "Quadrupole couplings: added H atoms in amorphous In–Ga–Zn oxide (In:Ga:Zn = 3:1:2)", "cell": {"name": "cell 1, site 99", "atoms_with_no_defect": "In36 Ga12 Zn24 O96", "side_Å": 12.97, "film's_density_g/cm³": 6.19}, "charge": "−1", "hydrogen_is": "a hydroxyl", "atoms_within_4_Å_of_the_defect_or_described_below,_by_their_numbers_in_this_cell,_xyz_in_Å": "H 168: 0.00 0.00 0.00; O 92: -0.15 -0.93 0.23; O 89: -0.71 1.32 1.63; O 81: -1.40 1.43 -1.24; O 111: 1.69 1.45 -0.94; In 17: -1.26 -0.85 2.10; In 29: 1.63 -2.00 -0.34; Ga 39: -1.10 2.47 0.24; Zn 57: -1.80 -1.98 -0.87; O 99: 1.77 -0.98 -2.25; In 6: 0.34 1.84 -2.43; Ga 47: 0.92 1.47 2.56; O 98: 2.06 0.08 2.34; O 112: -2.94 -1.40 0.69; O 108: -0.54 -3.39 -0.61; O 82: 3.42 -0.87 0.07; O 135: -2.06 -1.22 -2.63; O 85: 0.10 3.77 -0.27; O 121: 1.65 -3.02 1.60; O 80: 2.14 2.61 1.75; In 9: 3.28 0.47 -1.87; Zn 58: 1.75 -1.67 2.96; In 1: -2.94 0.68 -2.37; Zn 55: 2.17 3.20 -0.21; In 20: 0.03 4.64 -2.37", "about_this_form": ["In r²SCAN this form's highest filled level lies over the conduction edge or within 0.3 eV of it, so in a larger cell the band may take its electrons.", "Its H is bonded as at charge +1, and metals nearby trap the two further electrons. Except in Ga-rich films with no In, such forms nearly always lie over their site's form at +1 in HSE06, even with the Fermi level at the conduction edge."], "nuclei": [{"nucleus": "²H of atom 168", "is": "a hydroxyl's H", "neighbours_(and_how_many_O_each_metal_has)": "nearest O at 0.970 and 2.21 Å; its O has In at 2.15 Å (6 O), In at 2.17 Å (6 O), Zn at 2.25 Å (5 O)", "C_Q_MHz": {"r²SCAN": 0.282, "LAK": 0.283, "HSE06": 0.284}, "η": {"r²SCAN": 0.05, "LAK": 0.05, "HSE06": 0.05}}, {"nucleus": "¹⁷O of atom 92", "is": "a hydroxyl's O", "neighbours_(and_how_many_O_each_metal_has)": "In at 2.15 Å (6 O), In at 2.17 Å (6 O), Zn at 2.25 Å (5 O); H at 0.970 Å", "from_the_defect_Å": 0.97, "in_the_perfect_film": "Zn at 2.14 Å (5 O), In at 2.14 Å (5 O), In at 2.17 Å (5 O), In at 2.21 Å (5 O)", "moved_from_there_Å": 0.43, "in_the_perfect_film_in_r²SCAN": {"C_Q_MHz": 3.5, "η": 0.52}, "C_Q_MHz": {"r²SCAN": -5.37, "LAK": -5.66, "HSE06": -5.34}, "η": {"r²SCAN": 0.74, "LAK": 0.64, "HSE06": 0.8}}, {"nucleus": "¹¹⁵In of atom 6", "is": "a metal with a share of the trapped electrons", "neighbours": "O at 2.05, 2.10 and 2.15 Å; nearest metal In at 2.81 Å", "from_the_defect_Å": 3.07, "in_the_perfect_film": "O at 2.07, 2.12, 2.12, 2.14 and 2.21 Å; nearest metal In at 3.21 Å", "moved_from_there_Å": 1.58, "s_electrons_gained_in_r²SCAN": 0.18, "in_the_perfect_film_in_r²SCAN": {"C_Q_MHz": -137, "η": 0.77}, "C_Q_MHz": {"r²SCAN": 222, "LAK": 234, "HSE06": 243}, "η": {"r²SCAN": 0.84, "LAK": 0.72, "HSE06": 0.82}}, {"nucleus": "¹¹⁵In of atom 20", "is": "a metal with a share of the trapped electrons", "neighbours": "O at 2.08, 2.11, 2.24 and 2.27 Å; nearest metal In at 2.81 Å", "from_the_defect_Å": 5.21, "in_the_perfect_film": "O at 2.05, 2.06, 2.19, 2.30 and 2.32 Å; nearest metal Zn at 2.94 Å", "moved_from_there_Å": 0.71, "s_electrons_gained_in_r²SCAN": 0.08, "in_the_perfect_film_in_r²SCAN": {"C_Q_MHz": -429, "η": 0.34}, "C_Q_MHz": {"r²SCAN": 297, "LAK": 300, "HSE06": 318}, "η": {"r²SCAN": 0.69, "LAK": 0.68, "HSE06": 0.66}}], "other_atoms_within_4_Å": {"columns": "the atom (and its neighbours), its distance from the defect in Å, C_Q in MHz in the perfect film in r²SCAN, the same here in r²SCAN, LAK and HSE06, and η here in r²SCAN", "rows": ["O 89 (InGa2) 2.21 6.12 5.82 5.53 5.97 0.52", "O 81 (In2Ga) 2.35 5.38 4.82 4.47 5.07 0.72", "O 111 (In2Zn) 2.41 4.09 2.91 2.71 3.14 0.42", "In 17 (6 O, was 5 O) 2.59 221 127 125 135 0.57", "In 29 (6 O, was 5 O) 2.60 94 126 124 132 0.13", "Ga 39 (4 O) 2.71 10.2 -7.8 -7.8 -8.1 0.79", "Zn 57 (5 O) 2.81 -15.2 27.0 27.9 27.8 0.37", "O 99 (In2Zn, was In3Zn) 3.02 -1.71 3.16 2.91 3.36 0.36", "Ga 47 (4 O) 3.09 -11.0 -17.2 -17.1 -17.8 0.52", "O 98 (InGaZn) 3.12 3.08 4.67 4.27 4.92 0.53", "O 112 (In3Zn) 3.33 -1.84 -1.51 -1.39 -1.65 0.39", "O 108 (In2Zn2, was InGaZn2) 3.48 1.69 3.18 3.04 3.23 0.40", "O 82 (In3Zn) 3.53 4.09 3.16 2.96 3.23 0.46", "O 135 (In3Zn) 3.56 1.72 2.34 2.18 2.40 0.39", "O 85 (InGa2Zn) 3.79 3.19 -3.74 -3.60 -3.94 0.30", "O 121 (InGaZn) 3.80 3.85 4.20 3.93 4.38 0.59", "O 80 (In2GaZn) 3.80 3.12 3.85 3.68 3.98 0.80", "In 9 (6 O) 3.81 -250 270 269 284 0.85", "Zn 58 (4 O) 3.82 14.4 21.3 21.6 21.7 0.51", "In 1 (5 O) 3.84 130 115 114 122 0.78", "Zn 55 (5 O) 3.87 26.3 26.8 27.3 26.8 0.23"]}, "run_times": ["r²SCAN ground state, with core levels and field gradients, in VASP, 2 runs (168 to 169 atoms): 432 to 529 s each on 16 vCPUs (AMD EPYC).", "LAK ground state, with core levels and field gradients, in VASP (169 atoms): 680 s on 16 vCPUs (AMD EPYC).", "HSE06 ground state, with core levels and field gradients, in VASP (169 atoms): 2,389 s on 16 vCPUs (AMD EPYC)."]}